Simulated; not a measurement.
{"formula": "RbK2SeF", "space_group": "P4/mmm", "property": "electric field gradients and quadrupole couplings", "method": {"name": "r²SCAN+rVV10", "program": "dft", "known_error": "In our tests on 74 crystals, 83 quadrupole couplings of various elements lay typically 10% from the measured ones, and within 25% four times in five, though small ones can be far off."}, "notes": ["The gradients are for atoms at rest. Vzz is the tensor's principal value of largest size. A coupling is the size of eQVzz/h, for the isotope's tabulated quadrupole moment Q (Stone, IAEA, INDC(NDS)-0833, 2021).", "The remaining notes are on the crystal's structure and ground state.", "The gap in r²SCAN+rVV10 is typically 20 to 30% too narrow, by our tests."], "structure": {"cell": {"a": 5.105, "c": 5.257}, "sites": [["Rb", "1a", 0, 0, 0], ["K", "2e", 0, 0.5, 0.5], ["Se", "1c", 0.5, 0.5, 0], ["F", "1b", 0, 0, 0.5]], "relaxed_in": "r²SCAN+rVV10", "starting_structure": "a calculated one from the Alexandria database"}, "values": {"sites": {"Rb": {"Vzz_1e21_V_per_m2": -4.34, "asymmetry": 0.0, "isotope": "87Rb", "quadrupole_coupling_size_MHz": 14.0, "highest_NQR_line_MHz": 7.01}, "K": {"Vzz_1e21_V_per_m2": -2.71, "asymmetry": 0.08, "Vzz_axis": "at right angles to c (towards a neighbouring F)", "isotope": "39K", "quadrupole_coupling_size_MHz": 3.95, "highest_NQR_line_MHz": 1.98}, "Se": {"Vzz_1e21_V_per_m2": 4.16, "asymmetry": 0.0}, "F": {"Vzz_1e21_V_per_m2": -1.1, "asymmetry": 0.0}}}, "ground_state": {"method": "r²SCAN+rVV10", "program": "dft", "energy_above_hull_meV_per_atom": 15, "magnetic_order": "none"}, "notes_on_the_results": {"notes": ["Among the atoms of K, Vzz lies along 2 different directions."]}, "run_times": {"this_property": ["r²SCAN+rVV10 single point with electric field gradients (5 atoms, 250 k-points): 9 s on 4 vCPUs (Intel Xeon)."]}}